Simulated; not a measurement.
{"formula": "ThO2", "space_group": "Pnma", "property": "Bader charges", "method": {"name": "r²SCAN, with Bader's analysis of the density", "program": "our DFT code", "known_error": "In our tests on over 100 crystals, our DFT code's and VASP's mean charges of an element differed by 0.01 e in the median, and by about 0.3 e at most, in perchlorates, where our DFT code's match a calculation with all the electrons."}, "notes": ["A Bader charge is not an oxidation state: in a salt it's usually smaller, and in an alloy it also counts how the atoms share the space.", "Our own script averages the atoms' charges, and gives any maximum of the density on a bond between two like atoms of a non-metal or metalloid to those atoms.", "The values leave out spin–orbit coupling.", "The remaining notes are on the crystal's structure and ground state.", "A real form can lie above another if it is made at high pressure or temperature. DFT can also misrank two forms, as r²SCAN puts rutile above anatase, and hcp Co above bcc.", "The gap in r²SCAN is typically 20 to 30% too narrow, by our tests."], "values": {"mean_charges_e": {"Th": 2.75, "O": -1.38}, "mean_basin_volumes_Å3": {"Th": 16.8, "O": 12.2}}, "structure": {"cell": {"a": 6.155, "b": 3.765, "c": 7.109}, "sites": [["Th", "4c", 0.2486, 0.25, 0.1], ["O", "4c", 0.0177, 0.25, 0.8418], ["O", "4c", 0.1381, 0.25, 0.4246]], "relaxed_in": "r²SCAN", "starting_structure": "a calculated one from the Materials Project"}, "ground_state": {"method": "r²SCAN", "program": "our DFT code", "energy_above_hull_meV_per_atom": 134, "magnetic_order": "none"}, "notes_on_the_results": {"notes": ["The remaining notes are on the crystal's structure and ground state.", "The crystal lies 134 meV per atom above another structure of this formula, a measured one (COD 1541590) in space group Fm-3m."]}, "run_times": {"this_property": ["Our DFT code, r²SCAN single point with Bader charges (12 atoms, 224 k-points): 14 s on 4 vCPUs (AMD EPYC)."]}}